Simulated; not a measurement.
{"material": "R-3m As(0001) on Pm-3n V₃Sn(100)", "family": "joints between two conductors", "design": {"substrate": "V3Sn", "film": "As", "fit": 1}, "method": "One abrupt interface between two stoichiometric slabs in vacuum, at 0 K, with the film strained to the substrate. Indices are on the axes of each space group's standard setting. Each crystal was relaxed beforehand in r²SCAN+rVV10 in VASP. The learned potential PET-MAD ranked its faces and endings, and with D3 chose the arrangement, and but for magnetic metals and some other magnets set the film's thinning and inner displacements and each slab's far face, which DFT holds as they are. r²SCAN+rVV10 in our DFT code (PAW, 480 eV, dipole correction) relaxed up to 6 Å on each side of the interface, and the same atoms of each slab alone, for up to three pairs of endings. The values are those of the pair with the highest work of separation less the cost of its two cuts, which is the potential's less what the bare slabs gain in DFT.", "check_against_measurements": {"summary": "The works were compared with published values for 30 pairs. The 6 pairs of solid elements, whose values rest on estimated surface energies, were 0.27 J/m² off (root mean square), but the 24 of a metal on a carbide, nitride or boride, mostly measured as liquid drops and then raised by 28% (the median by which the solid metals' calculated surface energies exceed their liquids' measured surface tensions), were 1.3 J/m² too high on average, and their differences hardly beat predicting none (1.15 against 1.26 J/m²). The work functions of 41 faces, nearly all of elements, were 0.31 eV off, and 0.11 eV too low on average. Works between other compounds, and the distance, are unchecked. About a fifth of the library was added after this comparison: most of its magnets, ordered alloys and semimetals, every crystal of over 24 atoms, and those with Pr, Nd or a noble gas.", "properties": {"work of separation": {"bar": "missed, with an error in a change of 1.18 J/m², against a bar of 0.45 and 1.44 for predicting no change", "least_change_taken_as_resolved": "1.45 J/m²"}, "contact potential": {"bar": "missed, with an error in a change of 0.41 eV, against a bar of 0.30 and 0.82 for predicting no change", "least_change_taken_as_resolved": "0.45 eV"}}}, "warnings": ["Nothing tests how far the two crystals would react in time, or whether this interface could be grown. Other faces, endings or oxygen contents can give very different values."], "caution": "Some of these results are doubtful; see the notes after them.", "substrate": {"formula": "V3Sn", "space_group": "Pm-3n", "lattice_lengths_A": [4.928, 4.928, 4.928], "face": "(100)", "cells_in_the_ending": 1, "outer_planes_before_relaxing": "V, V₂Sn at 1.2 Å, V at 2.5 Å", "on_the_relaxed_bare_face": "each element's outermost atom lies at a depth of 0.0 Å for V and 0.8 Å for Sn", "bare_work_function_eV": 3.73}, "film": {"formula": "As", "space_group": "R-3m", "lattice_lengths_A": [3.765, 3.765, 10.711], "face": "(0001)", "cells_in_the_ending": 1, "outer_planes_before_relaxing": "As, As at 1.3 Å", "note": "The lattice lengths are the unstrained crystal's, and the bare levels the strained film's.", "bare_work_function_eV": 4.5}, "fit": "12 cells of As(0001) on 6 of V₃Sn(100), with [1-210] along [012], in 145.7 Å² and 216 atoms; the film is strained by +2.9% and −3.9% in the plane and +1.5% along its normal", "values": {"work_of_separation_J_per_m2": 2.18, "shortest_distance_across_A": 2.41, "contact_potential_eV": 0.77}, "standard_errors": {}, "definitions": {"work_of_separation_J_per_m2": "The energy to part the interface into two relaxed slabs, with the film still strained.", "shortest_distance_across_A": "The shortest distance between an atom of the substrate and one of the film.", "contact_potential_eV": "The film's work function less the substrate's, on the bare faces that join."}, "search": ["the learned potential PET-MAD, with D3's dispersion, relaxed 32 placings of 2 pairs of endings, and has a work of separation of 2.34 J/m² for this one", "V₃Sn ends, before relaxing and in one cell of its face, in V, V₂Sn at 1.2 Å, V at 2.5 Å", "As ends, before relaxing and in one cell of its face, in As, As at 1.3 Å"], "other_endings": ["in the same DFT with V₃Sn ending in V₂Sn, V at 1.2 Å, V₂Sn at 2.5 Å, which ranks 1.01 J/m² behind: contact potential +0.06 eV and work of separation 1.11 J/m², with a bare work function of 4.44 eV for V₃Sn and As–V nearest across (its joined cell's furthest atom, of As, moved 1.19 Å)"], "bonding": "shortest distance across 2.41 Å (As–V, the film's atom first); contacts within 1.17 times their covalent radii and 0.7 Å of both atoms' shortest: As–V 24.7 per nm² at 2.41–3.11 Å, As–Sn 0.7 per nm² at 2.93 Å", "structure": {"cell_A": [[4.928, 9.855, 0.0], [-9.855, 9.855, 0.0], [0.0, 0.0, 40.32]], "symbols": "V V Sn V V V Sn V V V Sn V V V Sn V V V Sn V V V Sn V V V Sn V V V Sn V V V Sn V V V Sn V V V Sn V V V Sn V V V Sn V V V Sn V V V Sn V V V Sn V V V Sn V V V Sn V V V Sn V V V Sn V V V Sn V V V Sn V V V Sn V V V Sn V V V Sn V V V Sn V V V Sn V V V Sn V V V Sn V V V Sn V As As As As As As As As As As As As As As As As As As As As As As As As As As As As As As As As As As As As As As As As As As As As As As As As As As As As As As As As As As As As As As As As As As As As As As As As As As As As As As As As As As As As As As As As As As As As As As As As", "substrate_atoms": 120, "positions_from_the_learned_potential_A": [[-3.98, 4.91, 7.6], [-0.96, 4.91, 7.6], [-2.47, 7.37, 7.39], [-4.93, 7.38, 8.72], [-2.47, 6.18, 9.96], [-2.47, 8.58, 9.95], [-0.0, 14.77, 10.09], [-4.93, 7.38, 11.2], [-3.7, 4.93, 12.46], [-1.23, 4.93, 12.46], [-2.46, 7.39, 12.46], [-4.93, 7.39, 13.69], [-2.46, 6.18, 14.98], [-2.48, 8.62, 14.93], [-4.93, 4.94, 14.88], [-4.9, 7.39, 16.23], [-3.65, 4.91, 17.25], [-1.18, 4.95, 17.36], [-2.45, 7.43, 17.52], [-4.9, 8.18, 18.61], [-3.98, 9.84, 7.6], [-0.96, 9.84, 7.6], [-2.47, 12.3, 7.39], [-4.93, 12.31, 8.72], [-2.47, 11.11, 9.96], [-2.47, 13.51, 9.95], [-4.93, 9.84, 10.09], [-4.93, 12.31, 11.2], [-3.7, 9.86, 12.46], [-1.23, 9.86, 12.46], [-2.46, 12.32, 12.46], [-4.92, 12.33, 13.66], [-2.49, 11.1, 14.91], [-2.47, 13.58, 14.9], [-4.96, 9.86, 14.85], [-4.9, 12.35, 16.14], [-3.71, 9.93, 17.18], [-1.21, 9.91, 17.24], [-2.43, 12.38, 17.4], [-4.87, 12.17, 18.57], [-3.98, 14.77, 7.6], [-0.96, 14.77, 7.6], [-2.47, 17.23, 7.39], [-4.93, 17.24, 8.72], [-2.47, 16.04, 9.96], [-7.4, 8.58, 9.95], [-4.93, 14.77, 10.09], [-4.93, 17.23, 11.2], [-3.7, 14.78, 12.46], [-1.23, 14.78, 12.46], [-2.46, 17.25, 12.46], [-4.93, 17.26, 13.67], [-2.47, 16.04, 14.96], [-7.41, 8.61, 14.93], [-4.92, 14.81, 14.84], [-4.92, 17.24, 16.24], [-3.68, 14.83, 17.21], [-1.15, 14.83, 17.33], [-7.34, 7.41, 17.5], [-4.91, 17.08, 18.68], [-8.91, 9.84, 7.6], [-5.88, 9.84, 7.6], [-7.4, 12.3, 7.39], [-0.0, 2.45, 8.72], [-7.4, 11.11, 9.96], [-7.4, 13.51, 9.95], [-4.93, 19.7, 10.09], [-0.0, 2.45, 11.2], [-8.62, 9.86, 12.46], [-6.16, 9.86, 12.46], [-7.39, 12.32, 12.46], [0.0, 2.46, 13.68], [-7.42, 11.09, 14.93], [-7.39, 13.57, 14.91], [4.9, 9.85, 14.88], [0.07, 2.47, 16.2], [-8.59, 9.87, 17.21], [-6.12, 9.92, 17.27], [-7.35, 12.37, 17.44], [0.11, 2.29, 18.76], [0.95, 4.91, 7.6], [-5.88, 14.77, 7.6], [2.46, 7.37, 7.39], [-0.0, 7.38, 8.72], [2.46, 6.18, 9.96], [2.46, 8.58, 9.95], [-0.0, 4.91, 10.09], [-0.0, 7.38, 11.2], [1.23, 4.93, 12.46], [-6.16, 14.78, 12.46], [2.46, 7.39, 12.46], [0.0, 7.39, 13.7], [2.46, 6.17, 14.95], [2.44, 8.61, 14.93], [-0.01, 4.93, 14.89], [-0.01, 7.39, 16.23], [1.16, 4.94, 17.3], [-6.14, 14.82, 17.19], [2.44, 7.38, 17.49], [0.05, 8.16, 18.7], [0.95, 9.84, 7.6], [3.97, 9.84, 7.6], [2.46, 12.3, 7.39], [-0.0, 12.31, 8.72], [2.46, 11.11, 9.96], [-2.47, 3.66, 9.95], [-0.0, 9.84, 10.09], [-0.0, 12.31, 11.2], [1.23, 9.86, 12.46], [3.7, 9.86, 12.46], [2.46, 12.32, 12.46], [0.0, 12.35, 13.66], [2.46, 11.07, 14.89], [-2.47, 3.72, 14.9], [-0.02, 9.87, 14.84], [0.03, 12.36, 16.23], [1.21, 9.87, 17.19], [3.7, 9.85, 17.34], [-2.37, 2.45, 17.34], [0.07, 12.23, 18.66], [-4.66, 18.07, 32.93], [0.1, 0.53, 31.63], [-0.18, 2.64, 29.07], [-4.87, 17.96, 27.78], [-0.06, 0.44, 25.44], [-0.25, 2.62, 24.17], [-4.95, 17.8, 22.31], [-4.84, 19.47, 19.4], [3.14, 11.5, 32.93], [-1.95, 3.82, 31.63], [-2.24, 5.93, 29.07], [2.93, 11.39, 27.78], [-2.12, 3.73, 25.44], [-2.31, 6.07, 24.01], [-1.5, 2.86, 20.7], [-3.21, 4.14, 19.59], [-3.84, 4.93, 32.93], [-4.0, 7.1, 31.63], [-4.29, 9.21, 29.07], [-4.05, 4.82, 27.78], [-4.17, 7.01, 25.44], [-4.35, 9.2, 24.16], [-4.62, 4.81, 21.5], [-4.3, 7.09, 20.76], [-5.89, 8.21, 32.93], [-6.06, 10.39, 31.63], [-6.34, 12.5, 29.07], [-6.1, 8.1, 27.78], [-6.22, 10.3, 25.44], [-6.37, 12.47, 24.16], [-6.28, 8.39, 21.46], [-6.53, 10.26, 19.71], [-6.3, 14.78, 32.93], [3.39, 7.1, 31.63], [3.1, 9.21, 29.07], [-6.51, 14.67, 27.78], [3.22, 7.01, 25.44], [3.03, 9.22, 24.15], [-6.77, 14.55, 21.22], [3.27, 7.11, 20.69], [1.5, 8.21, 32.93], [1.34, 10.39, 31.63], [1.05, 12.5, 29.07], [1.29, 8.1, 27.78], [1.17, 10.3, 25.44], [1.03, 12.47, 24.16], [1.19, 8.42, 21.08], [1.84, 10.29, 19.48], [-0.56, 11.5, 32.93], [-0.72, 13.68, 31.63], [-1.0, 15.78, 29.07], [-0.76, 11.39, 27.78], [-0.88, 13.58, 25.44], [-1.07, 15.76, 24.15], [-1.01, 10.27, 19.71], [-1.33, 14.13, 19.72], [-2.61, 14.78, 32.93], [-2.77, 16.96, 31.63], [-7.98, 9.21, 29.07], [-2.82, 14.67, 27.78], [-2.94, 16.87, 25.44], [-8.02, 9.21, 24.18], [-3.22, 14.46, 21.28], [-3.29, 16.9, 20.73], [-7.95, 11.5, 32.93], [1.75, 3.82, 31.63], [1.46, 5.93, 29.07], [-8.15, 11.39, 27.78], [1.58, 3.73, 25.44], [1.44, 5.91, 24.14], [-8.61, 11.16, 20.81], [1.14, 4.43, 19.68], [-0.15, 4.93, 32.93], [-0.31, 7.1, 31.63], [-0.59, 9.21, 29.07], [-0.35, 4.82, 27.78], [-0.47, 7.01, 25.44], [-0.62, 9.19, 24.17], [-0.27, 4.81, 21.67], [-0.96, 6.9, 20.61], [-2.2, 8.21, 32.93], [-2.36, 10.39, 31.63], [-2.65, 12.5, 29.07], [-2.41, 8.1, 27.78], [-2.53, 10.3, 25.44], [-2.72, 12.48, 24.17], [-2.49, 8.04, 22.14], [-3.47, 10.06, 19.65], [-4.25, 11.5, 32.93], [-4.41, 13.68, 31.63], [-4.7, 15.78, 29.07], [-4.46, 11.39, 27.78], [-4.58, 13.58, 25.44], [-4.79, 15.91, 24.06], [-4.8, 11.59, 20.98], [-4.96, 14.51, 19.49]], "relaxed_positions_A": [[-3.98, 4.91, 7.6], [-0.96, 4.91, 7.6], [-2.47, 7.37, 7.39], [-4.93, 7.38, 8.72], [-2.47, 6.18, 9.96], [-2.47, 8.58, 9.95], [-0.0, 14.77, 10.09], [-4.93, 7.38, 11.2], [-3.7, 4.93, 12.46], [-1.23, 4.93, 12.46], [-2.46, 7.39, 12.46], [-4.92, 7.4, 13.69], [-2.47, 6.2, 14.97], [-2.46, 8.62, 14.92], [-4.93, 4.93, 14.88], [-4.91, 7.33, 16.27], [-3.69, 4.93, 17.28], [-1.19, 4.99, 17.38], [-2.45, 7.46, 17.49], [-4.89, 8.18, 18.67], [-3.98, 9.84, 7.6], [-0.96, 9.84, 7.6], [-2.47, 12.3, 7.39], [-4.93, 12.31, 8.72], [-2.47, 11.11, 9.96], [-2.47, 13.51, 9.95], [-4.93, 9.84, 10.09], [-4.93, 12.31, 11.2], [-3.7, 9.86, 12.46], [-1.23, 9.86, 12.46], [-2.46, 12.32, 12.46], [-4.92, 12.33, 13.66], [-2.47, 11.12, 14.91], [-2.46, 13.57, 14.91], [-4.93, 9.86, 14.88], [-4.91, 12.36, 16.16], [-3.76, 9.94, 17.29], [-1.19, 9.9, 17.26], [-2.45, 12.39, 17.4], [-4.87, 12.05, 18.62], [-3.98, 14.77, 7.6], [-0.96, 14.77, 7.6], [-2.47, 17.23, 7.39], [-4.93, 17.24, 8.72], [-2.47, 16.04, 9.96], [-7.4, 8.58, 9.95], [-4.93, 14.77, 10.09], [-4.93, 17.23, 11.2], [-3.7, 14.78, 12.46], [-1.23, 14.78, 12.46], [-2.46, 17.25, 12.46], [-4.92, 17.25, 13.67], [-2.47, 16.04, 14.96], [-7.39, 8.61, 14.94], [-4.93, 14.8, 14.87], [-4.92, 17.26, 16.25], [-3.7, 14.85, 17.26], [-1.13, 14.84, 17.35], [-7.36, 7.41, 17.51], [-4.89, 17.07, 18.75], [-8.91, 9.84, 7.6], [-5.88, 9.84, 7.6], [-7.4, 12.3, 7.39], [-0.0, 2.45, 8.72], [-7.4, 11.11, 9.96], [-7.4, 13.51, 9.95], [-4.93, 19.7, 10.09], [-0.0, 2.45, 11.2], [-8.62, 9.86, 12.46], [-6.16, 9.86, 12.46], [-7.39, 12.32, 12.46], [0.0, 2.45, 13.69], [-7.41, 11.09, 14.93], [-7.4, 13.55, 14.92], [4.92, 9.85, 14.89], [0.04, 2.46, 16.21], [-8.65, 9.85, 17.31], [-6.12, 9.88, 17.3], [-7.37, 12.33, 17.42], [0.08, 2.3, 18.81], [0.95, 4.91, 7.6], [-5.88, 14.77, 7.6], [2.46, 7.37, 7.39], [-0.0, 7.38, 8.72], [2.46, 6.18, 9.96], [2.46, 8.58, 9.95], [-0.0, 4.91, 10.09], [-0.0, 7.38, 11.2], [1.23, 4.93, 12.46], [-6.16, 14.78, 12.46], [2.46, 7.39, 12.46], [-0.0, 7.39, 13.69], [2.45, 6.17, 14.96], [2.46, 8.59, 14.95], [-0.02, 4.92, 14.89], [-0.0, 7.35, 16.25], [1.15, 4.92, 17.3], [-6.12, 14.79, 17.29], [2.46, 7.36, 17.5], [0.04, 8.12, 18.74], [0.95, 9.84, 7.6], [3.97, 9.84, 7.6], [2.46, 12.3, 7.39], [-0.0, 12.31, 8.72], [2.46, 11.11, 9.96], [-2.47, 3.66, 9.95], [-0.0, 9.84, 10.09], [-0.0, 12.31, 11.2], [1.23, 9.86, 12.46], [3.7, 9.86, 12.46], [2.46, 12.32, 12.46], [-0.0, 12.32, 13.66], [2.47, 11.07, 14.9], [-2.47, 3.71, 14.92], [0.0, 9.86, 14.87], [0.02, 12.33, 16.25], [1.17, 9.83, 17.29], [3.71, 9.85, 17.31], [-2.39, 2.44, 17.34], [0.07, 12.26, 18.7], [-4.67, 18.07, 33.0], [0.09, 0.53, 31.69], [-0.19, 2.64, 29.13], [-4.88, 17.96, 27.84], [-0.07, 0.44, 25.5], [-0.28, 2.63, 24.23], [-4.97, 17.83, 22.33], [-5.04, 19.48, 19.47], [3.13, 11.5, 33.0], [-1.96, 3.82, 31.69], [-2.25, 5.93, 29.13], [2.92, 11.39, 27.84], [-2.13, 3.73, 25.5], [-2.33, 6.06, 24.04], [-1.47, 2.87, 20.8], [-3.17, 4.11, 19.62], [-3.85, 4.93, 33.0], [-4.01, 7.1, 31.69], [-4.3, 9.21, 29.13], [-4.06, 4.82, 27.84], [-4.18, 7.01, 25.5], [-4.36, 9.18, 24.25], [-4.62, 4.81, 21.54], [-4.31, 7.1, 20.86], [-5.91, 8.21, 33.0], [-6.07, 10.39, 31.69], [-6.35, 12.5, 29.13], [-6.11, 8.1, 27.84], [-6.23, 10.3, 25.5], [-6.4, 12.47, 24.23], [-6.29, 8.39, 21.54], [-6.55, 10.19, 19.7], [-6.32, 14.78, 33.0], [3.38, 7.1, 31.69], [3.09, 9.21, 29.13], [-6.52, 14.67, 27.84], [3.21, 7.01, 25.5], [3.02, 9.19, 24.24], [-6.73, 14.44, 21.26], [3.27, 6.99, 20.74], [1.49, 8.21, 33.0], [1.32, 10.39, 31.69], [1.04, 12.5, 29.13], [1.28, 8.1, 27.84], [1.16, 10.3, 25.5], [1.0, 12.47, 24.22], [1.15, 8.24, 21.14], [1.81, 10.25, 19.57], [-0.57, 11.5, 33.0], [-0.73, 13.68, 31.69], [-1.02, 15.78, 29.13], [-0.78, 11.39, 27.84], [-0.9, 13.58, 25.5], [-1.08, 15.75, 24.2], [-0.96, 10.25, 19.72], [-1.32, 14.14, 19.73], [-2.62, 14.78, 33.0], [-2.78, 16.96, 31.69], [-8.0, 9.21, 29.13], [-2.83, 14.67, 27.84], [-2.95, 16.87, 25.5], [-8.04, 9.2, 24.24], [-3.15, 14.48, 21.36], [-3.3, 16.89, 20.79], [-7.96, 11.5, 33.0], [1.73, 3.82, 31.69], [1.45, 5.93, 29.13], [-8.17, 11.39, 27.84], [1.57, 3.73, 25.5], [1.41, 5.91, 24.2], [-8.64, 11.19, 20.76], [1.22, 4.41, 19.66], [-0.16, 4.93, 33.0], [-0.32, 7.1, 31.69], [-0.61, 9.21, 29.13], [-0.36, 4.82, 27.84], [-0.48, 7.01, 25.5], [-0.64, 9.2, 24.24], [-0.16, 4.8, 21.72], [-1.0, 6.85, 20.68], [-2.21, 8.21, 33.0], [-2.37, 10.39, 31.69], [-2.66, 12.5, 29.13], [-2.42, 8.1, 27.84], [-2.54, 10.3, 25.5], [-2.75, 12.48, 24.23], [-2.48, 8.06, 22.2], [-3.46, 10.04, 19.77], [-4.26, 11.5, 33.0], [-4.43, 13.68, 31.69], [-4.71, 15.78, 29.13], [-4.47, 11.39, 27.84], [-4.59, 13.58, 25.5], [-4.82, 15.92, 24.08], [-4.84, 11.61, 21.05], [-4.89, 14.41, 19.54]], "largest_force_eV_per_A": 0.023}, "notes_on_the_results": {"warnings": ["As has few states at its Fermi level, which its faces, strain or doping can therefore move, and it's calculated without spin–orbit coupling.", "The joined cell has rearranged, moving an atom of As in As by 2.5 Å, and another search could end elsewhere."]}, "run_times": ["structure search with the learned potential PET-MAD and D3 (216 atoms): 497 s on 16 vCPUs (AMD EPYC).", "r²SCAN+rVV10 relaxation of a slab in our DFT code, 6 runs (96 to 216 atoms): 161 to 1,769 s each on 16 vCPUs (AMD EPYC).", "r²SCAN+rVV10 single point of a slab in our DFT code, 4 runs (120 to 216 atoms): 196 to 494 s each on 60 vCPUs (Intel Xeon).", "r²SCAN+rVV10 single point of a slab in our DFT code (96 atoms): 189 s on 16 vCPUs (AMD EPYC)."]}